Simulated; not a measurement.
{"formula": "Zr5InGa2", "space_group": "I4/mcm", "property": "relaxed structure and formation energy", "method": {"name": "r²SCAN", "program": "dft", "known_error": "On alloys and other crystals with few anions or none in our tests, it missed measured formation enthalpies by 0.05 eV per atom and volumes by 1.5% on average. Its competing phases and elements may have used any of our builds. Put on one zero, their energies agreed within 0.13 meV per atom in nine of ten, but about one magnetic run in fifty ended in another state."}, "notes": ["A learned potential took the relaxation's first steps, and DFT finished it. No distortion of lower symmetry was looked for, except any that an order of spins or orbitals brings, so the crystal may be unstable against one.", "The hull is built from a list of measured and predicted phases of these elements, in the same method. Most of those were relaxed by a learned potential and then loosely by DFT, which in a few left the potential's cell as it was.", "In our tests the cohesive energies of 22 transition metals missed by 0.4 eV per atom on average, and a compound carries its elements' errors in proportion.", "The states at the Fermi level are averaged over about 0.1 eV.", "A label such as Zr1 counts that element's sites, in the structure's order.", "The formation energy is relative to ω-Zr (lower in r²SCAN than its usual form), tetragonal In and α-Ga.", "Our list of phases has no other structure of this formula, so none was compared.", "r²SCAN can give a metal moments that are too large, or that the real one lacks, and can choose the wrong order."], "structure": {"cell": {"a": 7.327, "c": 12.704}, "sites": [["Zr", "4c", 0, 0, 0], ["Zr", "16l", 0.1649, 0.6649, 0.1474], ["In", "4a", 0, 0, 0.25], ["Ga", "8h", 0.369, 0.869, 0]], "relaxed_in": "r²SCAN", "before_relaxation": {"source": "a calculated one from the Alexandria database", "space_group": "I4/mcm", "cell": {"a": 7.363, "c": 12.581}, "sites": [["Zr", "4c", 0, 0, 0], ["Zr", "16l", 0.1569, 0.6569, 0.1499], ["In", "4a", 0, 0, 0.25], ["Ga", "8h", 0.361, 0.861, 0]]}}, "values": {"formation_energy_eV_per_atom": -0.492, "energy_above_hull_meV_per_atom": 26, "cohesive_energy_eV_per_atom": 5.06, "band_gap_eV": 0.0, "states_at_fermi_level_per_eV_per_atom": 0.66, "unenhanced_sommerfeld_coefficient_mJ_per_K2_per_mol_of_atoms": 1.55, "density_g_per_cm3": 6.92, "volume_Å3_per_atom": 21.32, "magnetic_order": "ferromagnetic", "kind_of_order_is_decided_in_this_method": true, "net_moment_μB_per_formula_unit": 3.53, "dimensions_of_bonding": 3, "is_polar": false, "nearest_neighbours_Å": {"Ga–Ga": 2.71, "Zr–Ga": 2.82, "Zr–In": 3.03}, "neighbours": {"Zr1": "4 Ga at 2.87 Å, 2 In at 3.18 Å and 8 Zr at 3.32 Å", "Zr2": "3 Ga (1 at 2.82 and 2 at 2.88 Å), 2 In at 3.03 Å and 6 Zr at 3.15 to 3.56 Å", "In": "10 Zr (8 at 3.03 and 2 at 3.18 Å)", "Ga": "1 Ga at 2.71 Å and 8 Zr (2 at 2.82, 2 at 2.87 and 4 at 2.88 Å)"}, "lowest_mixture_of_other_formulas": [{"formula": "Zr3Ga2", "space_group": "P4/mbm", "share_of_atoms": 0.625, "formation_energy_eV_per_atom": -0.619, "structure_is_from": "the Materials Project"}, {"formula": "Zr5In3", "space_group": "I4/mcm", "share_of_atoms": 0.25, "formation_energy_eV_per_atom": -0.375, "structure_is_by_analogy": true}, {"formula": "Zr3In", "space_group": "Pm-3m", "share_of_atoms": 0.125, "formation_energy_eV_per_atom": -0.298, "structure_is_from": "the Materials Project"}], "energy_above_that_mixture_meV_per_atom": 26}, "run_times": {"relaxation_and_ground_state": ["The learned potential PET-MAD, first guess at the structure, which DFT may not use (16 atoms): 10 s on 4 vCPUs (Intel Xeon).", "r²SCAN single point, 5 runs (16 atoms): from 10 s (5×5×5 k-mesh, light settings) to 26 s (5×5×5 k-mesh, spin-polarised, light settings) on 4 vCPUs (AMD EPYC), summing to 97 s.", "r²SCAN single point, 12 runs (spin-polarised): from 14 s (16 atoms, 245 k-points) to 32 s (32 atoms, 64 k-points, light settings) on 16 vCPUs, summing to 4.7 min.", "r²SCAN relaxation, 2 runs (16 atoms, 5×5×5 k-mesh, spin-polarised): 22 s (5 steps) and 28 s (6 steps) on 16 vCPUs (AMD EPYC).", "r²SCAN single point, 4 runs (16 atoms, 5×5×5 k-mesh, spin-polarised, light settings): 68 s to 4.9 min each on 16 vCPUs, summing to 12 min.", "r²SCAN single point with band energies (16 atoms, 245 k-points, bands at 70 k-points, spin-polarised): 22 s on 16 vCPUs (AMD EPYC).", "Together these used 4.9 vCPU-hours."]}}